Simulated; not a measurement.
{"layers_of": "CH3C", "formula": "C2H3", "series": "Only the coverage changes.", "face": "NiAl(110)", "about": "Part of a network of reactions for the thermal atomic layer deposition of NiAl on itself. The slab was cut from the crystal at rev-vdW-DF2's lattice (a = 2.881 Å), and is 6.2 Å thick, with its lowest 50% of atoms held and Al and Ni outermost. In rev-vdW-DF2 it had the lowest surface energy of 8 endings of 5 low-index faces that aren't polar, each in its smallest cell, at chemical potentials midway between those of the film's equilibria with its two neighbouring solids. In rev-vdW-DF2's tests of this slab with Cl, CO and an adatom, a finer k-mesh than the energies' moved an energy of adsorption by up to 0.02 eV (1.2%), a wider cell (where the site was the same) by 0.01 eV (1.1%), and more held layers by 0.04 eV (2.9%), where the percentages are of those energies' mean size.", "method": "Plane-wave PAW DFT in our DFT code. rev-vdW-DF2 made the structures and vibrations, from starts that learned potentials proposed, and r²SCAN+rVV10, optB88-vdW and RPBE are single points on those structures. optB88-vdW is close kin to rev-vdW-DF2, so their agreement shows little. RPBE has no dispersion, so it binds large fragments too weakly, to the slab and to each other. A star marks what is adsorbed. Energies are electronic, with no zero-point energy unless they say so. PET-MAD ran with D3 dispersion. The slab is Al32Ni32, with its lowest 32 atoms held, in a cell of 0.94 nm² by 22.5 Å, with a dipole correction. Its k-mesh is 2×2 shifted for structures and 3×3 for energies, which are extrapolated from a Gaussian smearing of 0.2 eV. Each energy had a search for lower electronic states. rev-vdW-DF2's also tested for a magnet, and the other methods have spin only where it found one. Each layer is the lowest that was found with every copy whole and touching the slab, and with no atom of the slab over about 1.8 Å from its site. It has to repeat with the cell, so an order that doesn't fit is missed. Copies may not come within bonding distance, of about 1.25 single bonds, except by metal, Si or B atoms, or as bare P. Nothing here tests a layer against breaking up, or against a compound of the film.", "known_errors": ["Against 9 binding energies of H, O and small molecules on Ru, Rh and Ir, derived from measurements, the mean absolute error was 0.33 eV (29% of the mean size) in rev-vdW-DF2, 0.49 (43%) in r²SCAN+rVV10, 0.33 (29%) in optB88-vdW and 0.29 (25%) in RPBE. In rev-vdW-DF2, all of them were too strong. RPBE's error is mostly that of NH₃ and two alkanes, which it binds too weakly or not at all. In rev-vdW-DF2, 7 differences between them of over 0.2 eV (0.61 on average) were 25% off, and 100% had the right sign. So rev-vdW-DF2 missed our pass mark (0.2 eV and 25%, with differences under 50% off and 85% right in sign). Trends between faces are barely tested. No measured case had a halogen, a precursor or a large ligand, or was on Mo or a compound.", "Against the 7 densest layers seen in vacuum on Ru and Rh, the mean absolute error was 0.10 of a layer (17% of the mean size) in rev-vdW-DF2, 0.14 (23%) in r²SCAN+rVV10, 0.10 (17%) in optB88-vdW and 0.08 (14%) in RPBE. Ours end where one more molecule binds by under 30 kT, partly at assumed temperatures, and Cl's and Br's were 56% and 31% too dense in rev-vdW-DF2, though slow sticking may limit the measured ones. Against 2 measured falls of binding with coverage on Ru, the mean absolute error was 0.18 eV (41% of the mean size) in rev-vdW-DF2, 0.15 (34%) in r²SCAN+rVV10, 0.18 (40%) in optB88-vdW and 0.07 (16%) in RPBE. So rev-vdW-DF2 met our pass mark (20% in the layers, and 0.2 eV and 50% in the falls). No measured case was of a large ligand, or on Mo or a compound.", "For 42 random fragments and faces, a search twice as long from another seed differed by 0.010 eV a copy on average over 216 counts (4% of their mean change with coverage), and 0.24 at worst, where no atom of the slab had moved by over 0.8 Å. Where one had, it was 0.037 eV a copy on average over 69 counts (11% of their mean change with coverage), and 0.23 at worst.", "In 54 random cases with no spin in the narrower cells, VASP's r²SCAN+rVV10 gave the changes in a copy's mean energy with coverage within 0.011 eV of this program's on average (2.4% of their mean size), and 0.05 eV at worst."], "search": "At each count the learned potential PET-MAD began 64 to 96 relaxations, of ordered and random arrangements and of changes to the lowest. Another learned potential also ranked the lowest, with short anneals. DFT relaxed up to 4 of each count, and a lower one may exist.", "reaction": "2 CH4(g) → CH3C* + 2.5 H2(g)", "how_to_read": "A further copy's energy is the mean for those added since the row before. Structures have z from the clean slab's highest atom, and leave out H. Distances between copies leave out H. Only the last listed copy vibrates, with everything else still, and it needn't be a typical one.", "clean_face_in_rev-vdW-DF2": {"sides_Å": [[9.98, 0.0], [-3.33, 9.41]], "repeats_of_its_smallest_cell": 8, "work_function_eV": 4.89, "highest_atoms_Å": "Al 5.82 4.70 -2.10; Al 0.83 4.70 -2.10; Al 4.16 2.35 -2.10; Al 7.48 0.00 -2.10; Al 9.15 2.35 -2.10; Al 2.49 0.00 -2.10; Al 2.49 7.06 -2.10; Al 7.48 7.06 -2.10; Ni 4.99 7.06 -2.13; Ni 0.00 7.06 -2.13; Ni 3.33 4.70 -2.13; Ni 6.65 2.35 -2.13; Ni 8.32 4.70 -2.13; Ni 1.66 2.35 -2.13; Ni 4.99 0.00 -2.13; Ni 9.98 0.00 -2.13; Al 4.16 5.88 0.00; Al -0.83 5.88 0.00; Al 2.49 3.53 0.00; Al 5.82 1.18 0.00; Al 7.48 3.53 0.00; Al 0.83 1.18 0.00; Al 0.83 8.23 0.00; Al 5.82 8.23 0.00; Ni 6.65 5.88 -0.18; Ni 1.66 5.88 -0.18; Ni 4.99 3.53 -0.18; Ni 8.32 1.18 -0.18; Ni 0.00 3.53 -0.18; Ni 3.33 1.18 -0.18; Ni 3.33 8.23 -0.18; Ni -1.66 8.23 -0.18"}, "layers": [{"copies": 1, "per_nm²": 1.1, "each_further_copy_eV": {"rev-vdW-DF2": 2.1, "r²SCAN+rVV10": 2.25, "optB88-vdW": 2.09, "RPBE": 2.74, "range": "0.65 eV, 28% of their mean size (0.16 eV without RPBE)", "signs": "agree"}, "in_rev-vdW-DF2": {"copies_by_their_bonds": {"C to 2 Al and 2 Ni": 1}, "bonds_to_the_slab_Å": {"C–Al": "2.14", "C–Ni": "1.95"}, "mean_bader_charge_e": -1.3, "work_function_eV": 4.64, "largest_move_of_a_slab_atom_Å": 0.33, "the_last_copy's_wavenumbers_cm-1": "48 149 152 309 359 518 957 972 973 1339 1410 1413 2896 2954 2958", "structure_Å": "C 0.83 4.70 0.91; C 0.84 4.71 2.45"}}, {"copies": 2, "per_nm²": 2.1, "each_further_copy_eV": {"rev-vdW-DF2": 2.15, "r²SCAN+rVV10": 2.32, "optB88-vdW": 2.14, "RPBE": 2.81, "range": "0.67 eV, 28% of their mean size (0.18 eV without RPBE)", "signs": "agree"}, "mean_of_all_copies_eV": {"rev-vdW-DF2": 2.12, "r²SCAN+rVV10": 2.28, "optB88-vdW": 2.11, "RPBE": 2.77}, "in_rev-vdW-DF2": {"copies_by_their_bonds": {"C to 2 Al and 2 Ni": 2}, "bonds_to_the_slab_Å": {"C–Al": "2.11 to 2.12", "C–Ni": "1.96"}, "to_the_nearest_other_copy_Å": "4.96", "mean_bader_charge_e": -1.33, "work_function_eV": 4.46, "largest_move_of_a_slab_atom_Å": 0.33, "the_last_copy's_wavenumbers_cm-1": "39 145 152 312 383 502 961 973 975 1339 1410 1415 2893 2946 2957", "structure_Å": "C 4.17 2.35 0.93; C 4.14 2.36 2.46; C 2.49 7.06 0.93; C 2.51 7.05 2.46"}}, {"copies": 3, "per_nm²": 3.2, "each_further_copy_eV": {"rev-vdW-DF2": 2.21, "r²SCAN+rVV10": 2.37, "optB88-vdW": 2.18, "RPBE": 2.92, "range": "0.74 eV, 31% of their mean size (0.19 eV without RPBE)", "signs": "agree"}, "mean_of_all_copies_eV": {"rev-vdW-DF2": 2.15, "r²SCAN+rVV10": 2.31, "optB88-vdW": 2.14, "RPBE": 2.82}, "in_rev-vdW-DF2": {"copies_by_their_bonds": {"C to 2 Al and 2 Ni": 2, "C to 1 Al and 2 Ni": 1}, "bonds_to_the_slab_Å": {"C–Al": "1.98 to 2.12", "C–Ni": "1.90 to 2.00"}, "to_the_nearest_other_copy_Å": "3.25 to 4.67", "mean_bader_charge_e": -1.19, "work_function_eV": 4.28, "largest_move_of_a_slab_atom_Å": 0.58, "the_last_copy_is_bonded": "C to 2 Al and 2 Ni", "the_last_copy's_wavenumbers_cm-1": "47 143 152 316 407 495 968 975 976 1336 1410 1414 2888 2943 2949", "structure_Å": "C -1.15 3.00 1.25; C -0.91 3.09 2.72; C 4.20 9.45 0.97; C 4.06 9.32 2.49; C 2.55 -0.04 0.93; C 2.55 -0.04 2.47"}}, {"copies": 4, "per_nm²": 4.3, "each_further_copy_eV": {"rev-vdW-DF2": 2.34, "r²SCAN+rVV10": 2.48, "optB88-vdW": 2.34, "RPBE": 3.07, "range": "0.73 eV, 29% of their mean size (0.14 eV without RPBE)", "signs": "agree"}, "mean_of_all_copies_eV": {"rev-vdW-DF2": 2.2, "r²SCAN+rVV10": 2.35, "optB88-vdW": 2.19, "RPBE": 2.88}, "in_rev-vdW-DF2": {"copies_by_their_bonds": {"C to 2 Al and 2 Ni": 3, "C to 1 Al and 2 Ni": 1}, "bonds_to_the_slab_Å": {"C–Al": "2.00 to 2.14", "C–Ni": "1.89 to 2.01"}, "to_the_nearest_other_copy_Å": "3.25 to 4.68", "mean_bader_charge_e": -1.18, "work_function_eV": 4.14, "largest_move_of_a_slab_atom_Å": 0.56, "the_last_copy_is_bonded": "C to 1 Al and 2 Ni", "the_last_copy's_wavenumbers_cm-1": "124 155 170 361 390 421 945 965 1089 1331 1397 1409 2894 2943 2957", "structure_Å": "C 2.45 0.04 0.96; C 2.45 0.03 2.49; C 5.90 4.64 0.96; C 5.91 4.63 2.49; C 7.46 -0.03 0.98; C 7.58 0.10 2.50; C 2.83 6.41 1.26; C 2.59 6.31 2.73"}}, {"copies": 5, "per_nm²": 5.3, "each_further_copy_eV": {"rev-vdW-DF2": 2.13, "r²SCAN+rVV10": 2.25, "optB88-vdW": 2.1, "RPBE": 3.06, "range": "0.96 eV, 40% of their mean size (0.15 eV without RPBE)", "signs": "agree"}, "mean_of_all_copies_eV": {"rev-vdW-DF2": 2.18, "r²SCAN+rVV10": 2.33, "optB88-vdW": 2.17, "RPBE": 2.92}, "in_rev-vdW-DF2": {"copies_by_their_bonds": {"C to 2 Al and 2 Ni": 3, "C to 1 Al and 2 Ni": 2}, "bonds_to_the_slab_Å": {"C–Al": "1.98 to 2.15", "C–Ni": "1.90 to 2.02"}, "to_the_nearest_other_copy_Å": "3.05 to 3.25", "mean_bader_charge_e": -1.13, "work_function_eV": 4.05, "largest_move_of_a_slab_atom_Å": 0.53, "the_last_copy_is_bonded": "C to 2 Al and 2 Ni", "the_last_copy's_wavenumbers_cm-1": "121 145 180 322 411 474 974 981 986 1335 1415 1417 2886 2936 2947", "structure_Å": "C 2.67 7.02 0.99; C 2.83 7.22 2.50; C 9.08 2.33 0.97; C 8.93 2.11 2.48; C 0.30 5.11 1.29; C 0.36 5.05 2.78; C -0.48 8.74 1.23; C -0.78 8.71 2.69; C 4.17 2.29 0.98; C 4.27 2.41 2.50"}}, {"copies": 6, "per_nm²": 6.4, "each_further_copy_eV": {"rev-vdW-DF2": 2.25, "r²SCAN+rVV10": 2.38, "optB88-vdW": 2.22, "RPBE": 3.09, "range": "0.87 eV, 35% of their mean size (0.16 eV without RPBE)", "signs": "agree"}, "mean_of_all_copies_eV": {"rev-vdW-DF2": 2.2, "r²SCAN+rVV10": 2.34, "optB88-vdW": 2.18, "RPBE": 2.95}, "in_rev-vdW-DF2": {"copies_by_their_bonds": {"C to 2 Al and 2 Ni": 3, "C to 1 Al and 2 Ni": 3}, "bonds_to_the_slab_Å": {"C–Al": "1.98 to 2.12", "C–Ni": "1.90 to 2.02"}, "to_the_nearest_other_copy_Å": "3.07 to 3.25", "mean_bader_charge_e": -1.1, "work_function_eV": 3.95, "largest_move_of_a_slab_atom_Å": 0.45, "the_last_copy_is_bonded": "C to 2 Al and 2 Ni", "the_last_copy's_wavenumbers_cm-1": "113 152 248 326 402 460 982 983 997 1340 1421 1427 2895 2955 2973", "structure_Å": "C 2.44 0.12 1.00; C 2.54 0.34 2.51; C 5.69 4.71 1.00; C 5.51 4.55 2.51; C 1.79 7.18 1.21; C 1.83 6.87 2.68; C 8.80 2.98 1.21; C 9.10 3.04 2.68; C -1.92 6.65 1.27; C -2.03 6.73 2.76; C 4.14 9.42 1.03; C 4.15 9.41 2.56"}}, {"copies": 7, "per_nm²": 7.5, "each_further_copy_eV": {"rev-vdW-DF2": 2.46, "r²SCAN+rVV10": 2.57, "optB88-vdW": 2.43, "RPBE": 3.51, "range": "1.08 eV, 39% of their mean size (0.14 eV without RPBE)", "signs": "agree"}, "mean_of_all_copies_eV": {"rev-vdW-DF2": 2.23, "r²SCAN+rVV10": 2.37, "optB88-vdW": 2.21, "RPBE": 3.03}, "in_rev-vdW-DF2": {"copies_by_their_bonds": {"C to 1 Al and 2 Ni": 4, "C to 2 Al and 2 Ni": 3}, "bonds_to_the_slab_Å": {"C–Al": "1.97 to 2.15", "C–Ni": "1.89 to 2.02"}, "to_the_nearest_other_copy_Å": "3.03 to 3.27", "mean_bader_charge_e": -1.06, "work_function_eV": 3.86, "largest_move_of_a_slab_atom_Å": 0.44, "the_last_copy_is_bonded": "C to 2 Al and 2 Ni", "the_last_copy's_wavenumbers_cm-1": "131 195 231 322 450 452 977 979 1002 1337 1420 1424 2919 2963 2982", "structure_Å": "C 2.32 0.12 1.05; C 2.12 0.26 2.55; C 5.65 4.83 1.05; C 5.46 4.96 2.55; C 4.77 1.92 1.26; C 4.77 1.91 2.75; C 1.78 7.23 1.22; C 1.87 6.92 2.69; C 8.74 2.97 1.22; C 9.06 2.99 2.69; C -1.91 6.65 1.22; C -1.91 6.64 2.72; C 4.28 9.32 1.04; C 4.38 9.24 2.56"}}, {"copies": 8, "per_nm²": 8.5, "each_further_copy_eV": {"rev-vdW-DF2": 2.45, "r²SCAN+rVV10": 2.54, "optB88-vdW": 2.44, "RPBE": 3.63, "range": "1.19 eV, 43% of their mean size (0.10 eV without RPBE)", "signs": "agree"}, "mean_of_all_copies_eV": {"rev-vdW-DF2": 2.26, "r²SCAN+rVV10": 2.39, "optB88-vdW": 2.24, "RPBE": 3.1}, "in_rev-vdW-DF2": {"copies_by_their_bonds": {"C to 2 Al and 2 Ni": 4, "C to 1 Al and 2 Ni": 4}, "bonds_to_the_slab_Å": {"C–Al": "1.98 to 2.15", "C–Ni": "1.90 to 1.97"}, "to_the_nearest_other_copy_Å": "3.04", "mean_bader_charge_e": -1.07, "work_function_eV": 3.85, "largest_move_of_a_slab_atom_Å": 0.33, "the_last_copy_is_bonded": "C to 1 Al and 2 Ni", "the_last_copy's_wavenumbers_cm-1": "211 267 302 385 424 446 943 958 1091 1324 1404 1416 2916 2975 2990", "structure_Å": "C 1.01 4.58 1.03; C 1.21 4.44 2.53; C 4.34 9.28 1.03; C 4.54 9.14 2.53; C 2.32 0.12 1.03; C 2.11 0.27 2.53; C -1.90 6.63 1.24; C -1.94 6.66 2.74; C 4.76 1.93 1.24; C 4.72 1.96 2.74; C 5.64 4.83 1.03; C 5.44 4.97 2.53; C 8.55 2.78 1.24; C 8.59 2.75 2.74; C 1.90 7.48 1.24; C 1.94 7.45 2.74"}}, {"copies": 9, "per_nm²": 9.6, "each_further_copy_eV": {"rev-vdW-DF2": 5.0, "r²SCAN+rVV10": 5.25, "optB88-vdW": 4.96, "RPBE": 6.12, "range": "1.16 eV, 22% of their mean size (0.29 eV without RPBE)", "signs": "agree"}, "mean_of_all_copies_eV": {"rev-vdW-DF2": 2.56, "r²SCAN+rVV10": 2.71, "optB88-vdW": 2.54, "RPBE": 3.44}, "in_rev-vdW-DF2": {"copies_by_their_bonds": {"C to 1 Al and 2 Ni": 6, "C to 2 Al and 2 Ni": 3}, "bonds_to_the_slab_Å": {"C–Al": "1.95 to 2.10", "C–Ni": "1.87 to 2.22"}, "to_the_nearest_other_copy_Å": "2.94 to 3.10", "mean_bader_charge_e": -0.99, "work_function_eV": 3.66, "largest_move_of_a_slab_atom_Å": 0.5, "the_last_copy_is_bonded": "C to 1 Al and 2 Ni", "the_last_copy's_wavenumbers_cm-1": "233 308 353 391 424 456 931 956 1099 1321 1409 1427 2904 2961 2993", "structure_Å": "C 7.50 7.11 1.07; C 7.48 7.16 2.58; C 3.32 4.72 1.24; C 3.46 4.93 2.72; C 9.13 2.30 1.05; C 9.17 2.22 2.56; C 4.65 1.91 1.19; C 4.84 1.68 2.65; C 5.32 -1.88 1.22; C 5.10 -1.67 2.67; C 6.45 4.28 1.32; C 6.54 4.34 2.80; C 4.62 8.83 1.28; C 4.63 8.73 2.77; C 0.24 5.12 1.29; C 0.22 4.98 2.77; C 2.02 0.58 1.27; C 2.00 0.72 2.75"}}], "denser_layers": "With 10 copies PET-MAD's relaxations left no such layer: two copies came within bonding distance (32 starts). DFT didn't try that count. So the last row is where the search ended, and a real layer may saturate before or after it.", "whether_the_methods_agree_on_further_copies": {"margin_eV": 0.05, "on_each_member's_sign": {"agree": 9, "disagree": 0}, "on_each_pair's_order": {"agree": 26, "disagree": 2, "too_close_to_tell": 8}}, "run_times": ["a search for a fragment's layers with the learned potential PET-MAD (119 atoms): 1,781 s on 16 vCPUs (AMD EPYC).", "anneals by molecular dynamics, and relaxations with a learned potential, and not DFT, 9 runs (69 to 109 atoms): 74 to 110 s each on one shared H100.", "relaxations with a learned potential, and not DFT, 9 runs (69 to 109 atoms): 1 to 2 s each on one shared H100.", "rev-vdW-DF2 relaxation of a slab in our DFT code, 31 runs (64 to 109 atoms): 23 to 111 s each on 16 vCPUs (AMD EPYC).", "rev-vdW-DF2 single point on a slab in our DFT code, with a search for lower electronic states, 11 runs (64 to 109 atoms): 11 to 199 s each on 16 vCPUs (AMD EPYC).", "r²SCAN+rVV10 single point on a slab in our DFT code, with a search for lower electronic states, 10 runs (64 to 109 atoms): 63 to 80 s each on 16 vCPUs (AMD EPYC).", "optB88-vdW single point on a slab in our DFT code, with a search for lower electronic states, 10 runs (64 to 109 atoms): 18 to 43 s each on 16 vCPUs (AMD EPYC).", "RPBE single point on a slab in our DFT code, with a search for lower electronic states, 10 runs (64 to 109 atoms): 17 to 33 s each on 16 vCPUs (AMD EPYC).", "rev-vdW-DF2 force constants of an adsorbate by finite differences in our DFT code, 9 runs (69 to 109 atoms): 206 to 424 s each on 16 vCPUs (AMD EPYC)."]}